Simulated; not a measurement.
{"formula": "CePO4", "space_group": "P2_1/c", "property": "the elastic constants, and the bulk, shear and Young's moduli, in a hybrid", "method": {"name": "small strains in a hybrid, starting from the crystal as relaxed in r²SCANh", "program": "dft", "run_in": "r²SCANh", "as_run": ["The DFT code strained the relaxed crystal in r²SCANh. Its stresses aren't corrected for its coarse k-mesh, since we make no such correction for a magnetic insulator."], "in_general": "The crystal is strained slightly along each independent direction, in the hybrid that relaxed it and its own magnetic order. Each cell's atoms are relaxed on a coarse k-mesh, and r²SCAN's change of stress on a fine one corrects for that, except in a magnetic or correlated insulator, or where a strain nearly closes r²SCAN's gap. The moduli are Hill's means at 0 K. The DFT code relaxes the crystal and each strained cell's atoms, and gives the stresses. Our own scripts combine them and fit the constants."}, "notes": ["The DFT code strained the relaxed crystal in r²SCANh. Its stresses aren't corrected for its coarse k-mesh, since we make no such correction for a magnetic insulator."], "values": {"bulk_modulus_in_GPa": 122, "shear_modulus_in_GPa": 57, "Young's_modulus_in_GPa": 147}, "structure": {"cell": {"a": 6.465, "b": 7.033, "c": 8.204, "beta": 126.27}, "sites": [["Ce", "4e", 0.1844, 0.1592, 0.2847], ["P", "4e", 0.3066, 0.663, 0.1946], ["O", "4e", 0.1157, 0.6694, 0.6174], ["O", "4e", 0.1925, 0.5065, 0.2494], ["O", "4e", 0.3315, 0.6057, 0.0263], ["O", "4e", 0.4191, 0.214, 0.1286]], "relaxed_in": "r²SCANh", "starting_structure": "a measured one from the Crystallography Open Database"}, "notes_on_the_results": {"notes": ["Elastic constants in GPa (atoms relaxed under strains of about 1%, x along a and y in the plane of a and b): C₁₁ = 261, C₁₂ = 75.4, C₁₃ = 74.2, C₂₂ = 214, C₂₃ = 75.7, C₃₃ = 190, C₄₄ = 52.5, C₅₅ = 48.5, C₆₆ = 48.1, C₁₅ = −1.3, C₂₅ = −16.7, C₃₅ = −15.9, C₄₆ = −12.9.", "A polycrystal, by Hill's mean: bulk modulus 122 GPa, shear modulus 56.6 GPa, Young's modulus 147 GPa, Poisson's ratio 0.30."]}, "run_times": {"this_calculation": ["r²SCANh relaxation in a fixed cell for the elastic constants, 9 runs (24 atoms, 36 k-points, spin-polarised): from 21 min (5 steps) to 97 min (9 steps) on 16 vCPUs, summing to 7.3 h.", "r²SCANh relaxation in a fixed cell for the elastic constants, with its SCF unconverged (24 atoms, 36 k-points, spin-polarised): 92 s on 16 vCPUs (AMD EPYC).", "Together these used 117 vCPU-hours."]}}